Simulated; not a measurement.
{"formula": "YMn2S4", "space_group": "P-1", "property": "refractive index and optical absorption", "method": {"name": "r²SCAN by independent particles, moved to HSE06's gap, without excitons, local fields, phonons or spin–orbit coupling", "program": "dft", "known_error": "We have no test on magnets, and in our tests on 54 other crystals with direct gaps over 1.2 eV, it missed the refractive index measured below the gap by 3% on average."}, "notes": ["HSE06 can hold up moments and open a false gap in a compound that is really a metal, as many with one d electron or a mixed valence are.", "The onsets share the error of HSE06's gap. In our tests on 44 magnetic insulators of 3d metals, HSE06 missed the measured gap, mostly an edge of absorption, by 0.7 eV on average, and was usually too wide.", "The remaining notes are on the crystal's structure and ground state.", "r²SCAN can choose the wrong magnetic order, or give one to a crystal that really has none."], "caution": "Some of these results are doubtful; see the notes after them.", "values": {"refractive_index_at_long_wavelengths": 2.75, "electronic_permittivity": 7.54, "refractive_index_at_589_nm": 2.81, "refractive_index_at_589_nm_by_polarisation": {"at 37° from b": 2.59, "at 34° from a": 2.84, "at 52° from c": 3.01}, "birefringence_at_long_wavelengths": 0.323, "birefringence_at_589_nm": 0.419, "abbe_number": null, "onset_of_direct_absorption_at_1_per_μm_eV": 1.36, "onset_above_band_gap_eV": 0.28, "onset_of_direct_absorption_at_10_per_μm_eV": 1.75, "direct_absorption_at_589_nm_per_μm": 14, "efficiency_of_an_ideal_solar_cell_0.5_μm_thick_by_direct_absorption_percent": 24.9}, "structure": {"cell": {"a": 7.371, "b": 7.604, "c": 12.951, "alpha": 87.54, "beta": 73.65, "gamma": 61.4}, "sites": [["Y", "1a", 0, 0, 0], ["Y", "1g", 0, 0.5, 0.5], ["Y", "2i", 0.4996, 0.249, 0.2499], ["Mn", "2i", 0.0005, 0.2506, 0.2493], ["Mn", "2i", 0.0001, 0.7491, 0.2513], ["Mn", "2i", 0.3711, 0.8142, 0.436], ["Mn", "2i", 0.3727, 0.3135, 0.9354], ["S", "2i", 0.216, 0.1421, 0.3727], ["S", "2i", 0.2183, 0.6424, 0.8724], ["S", "2i", 0.2223, 0.8743, 0.6316], ["S", "2i", 0.2231, 0.3722, 0.1308], ["S", "2i", 0.2374, 0.3657, 0.6386], ["S", "2i", 0.2367, 0.8671, 0.1392], ["S", "2i", 0.2435, 0.1279, 0.8585], ["S", "2i", 0.245, 0.626, 0.3578]], "relaxed_in": "r²SCAN", "starting_structure": "a calculated one from the Materials Project"}, "ground_state": {"method": "r²SCAN", "program": "dft", "energy_above_hull_meV_per_atom": 76, "magnetic_order": "antiferromagnetic"}, "notes_on_the_results": {"notes": ["Every transition is moved up by 0.64 eV, which makes the least direct gap 1.20 eV, as in HSE06. The band gap in HSE06 is 1.08 eV, and without phonons nothing is absorbed between the two.", "The transition across r²SCAN's least direct gap is forbidden or nearly so: its Kane energy 2|p|²/m is under 0.01 eV. The first transition at that point whose mean Kane energy is 1 eV or more lies 2.32 eV higher.", "Some polarisation reaches 1 per μm at 1.28 eV, and at 1.44 eV all of them do, a spread of 0.15 eV. The first polarisation lies at 8° from c and the last at 44° from a, 78° apart.", "Up to 8 eV, the mean ε₂, smoothed by 0.1 eV, has peaks of 4.1 at 2.0 eV and 6.8 at 3.9 eV.", "Light of 589 nm lies above the direct gap, so the index there is the real part of a complex one, which we haven't tested and which can change fast with the wavelength. The mean index doesn't rise from 656 nm to 486, where it is 3.13 and 2.77, so it has no Abbe number.", "Sunlight (AM1.5G) offers 44.6 mA/cm² above the band gap of 1.08 eV, of which a film 500 nm thick on a mirror, with no reflection at its front, absorbs 34.6 by direct transitions. With only the radiative loss of a perfect absorber with that gap, a film's efficiency would be 24.9%. That is as uncertain as the absorption near the edge.", "The shift exceeds the gap that it corrects, so the strength of the absorption near the edge is uncertain. Where that absorption is strong, the index is uncertain too, even at long wavelengths. In a magnet one shift for all transitions is crude, and those within an ion's own shell, which colour many such crystals, are missing.", "The remaining notes are on the crystal's structure and ground state.", "The crystal's structure is within 0.1 Å of space group C2/c.", "The crystal's relaxation began in space group Imma with 14 atoms in the primitive cell, and didn't keep that symmetry.", "Another structure of this formula, one from the Materials Project in space group Imma, lies 9 meV per atom below the crystal.", "Against the structure on which the magnetic orders were first compared, the lowest one's relaxation strains the crystal by up to 3.8% and shifts atoms by up to 0.13 Å.", "Without a U, the gap in r²SCAN of a compound with moments on an open d shell can be several times too narrow."]}, "run_times": {"this_property": ["HSE06 single point with band energies (56 atoms, 4 k-points, bands at 6 k-points, spin-polarised): 2.7 min on 32 vCPUs (Intel Xeon).", "r²SCAN single point with independent-particle optics (56 atoms, 40 k-points, 607 bands, k·p interpolation between the k-points, spin-polarised): 8.6 min on 16 vCPUs (AMD EPYC).", "r²SCAN single point with independent-particle optics (56 atoms, 40 k-points, 1 k-point for the optics, 199 empty bands, spin-polarised): 6.4 min on 16 vCPUs (AMD EPYC).", "Together these used 5.4 vCPU-hours."]}}